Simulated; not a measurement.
{"formula": "Ca6Ir2Ag", "space_group": "Immm", "property": "vacancy", "of": {"defect": "Ag vacancy", "site": ["Ag", "2b", 0, 0.5, 0.5], "charge": 0}, "method": {"name": "r²SCAN supercell, relaxed in a fixed cell", "program": "dft", "known_error": "In 25 pure metals the vacancy's energy was 0.3 eV from the measured one on average and up to 1.1 eV off; no alloy or metallic compound was checked, and of magnetic compounds only two oxides, whose O vacancies were 0.3 and 0.9 eV too high."}, "notes": ["It is in a supercell of 54 atoms that repeats every 9.6 Å.", "In the compound the chemical potential of Ag is at most its element's, and wherever it is lower, the vacancy costs less by as much.", "An element's sites are numbered in the order in which the structure lists them.", "The values leave out spin–orbit coupling."], "values": {"formation_energy_with_its_atom_put_in_its_element_eV": 1.16, "the_same_with_no_atom_moved_eV": 1.36, "element_as": "fcc Ag (space group Fm-3m)", "change_of_net_moment_muB": 0.0}, "structure": {"cell": {"a": 9.592, "b": 9.629, "c": 10.792}, "sites": [["Ca", "8l", 0, 0.1724, 0.1585], ["Ca", "8m", 0.297, 0, 0.2466], ["Ca", "8n", 0.3217, 0.2841, 0], ["Ir", "4e", 0.1981, 0, 0], ["Ir", "4i", 0, 0, 0.3803], ["Ag", "2b", 0, 0.5, 0.5], ["Ag", "2d", 0.5, 0, 0.5]], "relaxed_in": "r²SCAN", "starting_structure": "a calculated one from the Alexandria database"}, "ground_state": {"method": "r²SCAN", "program": "dft", "energy_above_hull_meV_per_atom": 24, "magnetic_order": "none"}, "notes_on_the_results": {"notes": ["Of the sites that DFT relaxed, the cheapest is Ag1.", "Relaxing moves the nearest atoms: 2 Ir by 0.28 Å outwards; 8 Ca by 0.04 Å inwards.", "A learned potential (PET-OMat) gave DFT its first guesses, and found no other low minimum by pushing the atoms around this vacancy. Also relaxed: Ag2, 0.04 eV higher (its largest move is Ca's 0.08 Å)."]}, "run_times": {"this_property": ["The learned potential PET-OMat, relaxations of a supercell with a vacancy (53 atoms, 2 defect positions): 46 s on 16 vCPUs (AMD EPYC).", "r²SCAN relaxation in a fixed cell, 3 runs (9 k-points, 5 steps): from 21 s to 87 s (both of those: 53 atoms) on 16 vCPUs, summing to 2.3 min.", "r²SCAN single point, 9 runs: from 12 s (53 atoms, 9 k-points) to 2.7 min (53 atoms, 9 k-points, spin-polarised) on 16 vCPUs, summing to 10 min.", "r²SCAN single point (18 atoms, 3×3×3 k-mesh): 21 s on 4 vCPUs (Intel Xeon).", "Together these used 3.5 vCPU-hours.", "Its runs, timed or not, include those on the perfect crystal, but not any shared ones behind its element's energy."]}}